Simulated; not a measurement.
{"formula": "C8H3Cl2FN2", "space_group": "P2_1/c", "property": "relaxed structure and formation energy", "method": {"name": "r²SCAN+rVV10", "program": "dft", "known_error": "On molecular and organic crystals with hydrogen in our tests, none with a Hubbard U, it put 14 formation energies 0.1 eV per atom below their measured enthalpies, and made volumes 5% too small, on average. Its competing phases and elements may have used any of our builds. Put on one zero, their energies agreed within 0.13 meV per atom in nine of ten, but about one magnetic run in fifty ended in another state."}, "notes": ["The hull is built from a list of measured and predicted phases of these elements, in the same method. Most of those were relaxed by a learned potential and then loosely by DFT, which in a few left the potential's cell as it was.", "The cohesive energy is relative to free atoms, and not to free molecules.", "An organic compound can lie far above the hull and still keep, since its bonds change only over high barriers.", "The groups are judged by their atoms' distances, and leave out bonds to metals.", "A label such as C1 counts that element's sites, in the structure's order.", "The formation energy is relative to graphite, H₂ molecules, N₂ molecules, Cl₂ molecules and F₂ molecules.", "Our list of phases has no other structure of this formula, so none was compared.", "In a crystal of molecules, the gap in r²SCAN+rVV10 was typically 35 to 45% narrower than by G₀W₀ in our tests."], "structure": {"cell": {"a": 3.687, "b": 14.874, "c": 14.177, "beta": 98.77}, "sites": [["C", "4e", 0.0488, 0.2462, 0.2432], ["C", "4e", 0.2252, 0.1653, 0.2767], ["C", "4e", 0.2295, 0.0858, 0.223], ["C", "4e", 0.2271, 0.1883, 0.8854], ["C", "4e", 0.405, 0.1679, 0.3732], ["C", "4e", 0.4075, 0.011, 0.2631], ["C", "4e", 0.4118, 0.5911, 0.0863], ["C", "4e", 0.4159, 0.5159, 0.1422], ["H", "4e", 0.0901, 0.0843, 0.15], ["H", "4e", 0.2713, 0.5924, 0.0135], ["H", "4e", 0.4103, 0.5516, 0.7247], ["N", "4e", 0.0458, 0.1815, 0.796], ["N", "4e", 0.404, 0.2437, 0.4273], ["Cl", "4e", 0.1797, 0.7477, 0.8717], ["Cl", "4e", 0.2221, 0.0904, 0.9524], ["F", "4e", 0.2411, 0.0581, 0.6052]], "relaxed_in": "r²SCAN+rVV10", "before_relaxation": {"source": "a measured one from the Crystallography Open Database", "space_group": "P2_1/c", "cell": {"a": 3.826, "b": 15.066, "c": 14.514, "beta": 100.12}, "sites": [["C", "4e", 0.0524, 0.2487, 0.2474], ["C", "4e", 0.2294, 0.1696, 0.28], ["C", "4e", 0.2307, 0.0903, 0.2277], ["C", "4e", 0.231, 0.187, 0.8862], ["C", "4e", 0.406, 0.1721, 0.3737], ["C", "4e", 0.4077, 0.0177, 0.2674], ["C", "4e", 0.4109, 0.5965, 0.0867], ["C", "4e", 0.4172, 0.5232, 0.14], ["H", "4e", 0.1105, 0.0878, 0.1662], ["H", "4e", 0.2888, 0.597, 0.0253], ["H", "4e", 0.4118, 0.5346, 0.7335], ["N", "4e", 0.0473, 0.1799, 0.7982], ["N", "4e", 0.4087, 0.2471, 0.4274], ["Cl", "4e", 0.1782, 0.7458, 0.8658], ["Cl", "4e", 0.2252, 0.0905, 0.9518], ["F", "4e", 0.2448, 0.0505, 0.6032]]}}, "values": {"formation_energy_eV_per_atom": -0.146, "energy_above_hull_meV_per_atom": 247, "cohesive_energy_eV_per_atom": 5.26, "band_gap_eV": 2.99, "gap_is_direct": true, "least_direct_gap_eV": 2.99, "density_g_per_cm3": 1.88, "volume_Å3_per_atom": 12.01, "magnetic_order": "none", "covalent_groups_of_non_metals_per_formula_unit": {"C8H3Cl2FN2": 1}, "dimensions_of_bonding": 0, "is_polar": false, "nearest_neighbours_Å": {"C–H": 1.08, "C–N": 1.3, "C–F": 1.34, "C–C": 1.37, "C–Cl": 1.72}, "neighbours": {"C1": "1 N at 1.31 Å, 1 C at 1.41 Å (N–C–C 123°) and 1 Cl at 1.72 Å", "C2": "3 C (2 at 1.41 and 1 at 1.43 Å)", "C3, C6 and C7": "1 H at 1.08 Å and 2 C at 1.37 to 1.41 Å (C–C–C 118 to 120°)", "C4": "2 N at 1.30 and 1.34 Å (129° apart) and 1 Cl at 1.74 Å", "C5": "1 N at 1.36 Å and 2 C at 1.41 and 1.43 Å", "C8": "1 F at 1.34 Å and 2 C at 1.37 and 1.40 Å", "H1, H2 and H3": "1 C at 1.08 Å", "N1 and N2": "2 C at 1.30 to 1.36 Å (116° apart)", "Cl1 and Cl2": "1 C at 1.72 to 1.74 Å", "F": "1 C at 1.34 Å"}, "lowest_mixture_of_other_formulas": [{"formula": "C", "share_of_atoms": 0.458}, {"formula": "NH4Cl", "space_group": "P-43m", "share_of_atoms": 0.281, "formation_energy_eV_per_atom": -0.706, "structure_is_from": "the Materials Project"}, {"formula": "C2Cl6", "space_group": "Pnma", "share_of_atoms": 0.104, "formation_energy_eV_per_atom": -0.301, "structure_is_from": "the Materials Project"}, {"formula": "N2", "space_group": "P4_2/mnm", "share_of_atoms": 0.078, "formation_energy_eV_per_atom": -0.047, "structure_is_from": "the Materials Project"}, {"formula": "CF4", "space_group": "C2/c", "share_of_atoms": 0.078, "formation_energy_eV_per_atom": -2.036, "structure_is_from": "the Materials Project"}], "energy_above_that_mixture_meV_per_atom": 247}, "measured": ["Measured at an unlisted temperature: a = 3.826 Å, b = 15.066 Å, c = 14.514 Å and β = 100.12° (Gao et al., Acta Crystallographica E, 2012; COD 2234039). The relaxed volume is 6.7% smaller. In the measured cell, the relaxed fractional coordinates put every atom but H within 0.12 Å of its measured place, and every H within 0.29 Å. A measured place of H is often rough, above all where it was found with X-rays, which hardly see H and put it too near the atom that it is bonded to."], "notes_on_the_results": {"notes": ["DFT reaches this structure both by itself and after a learned potential has taken the relaxation's first steps. No distortion of lower symmetry was looked for, except any that an order of spins or orbitals brings, so the crystal may be unstable against one.", "Its volume ends 7% smaller than in the measured structure from which it began. The calculation leaves out thermal and zero-point expansion.", "The strongest bonds, judged by their lengths, form separate C₈H₃N₂Cl₂F groups, and the shortest contact between those is H–F at 2.39 Å. Between atoms other than H it is N–Cl at 3.02 Å.", "No moments survive from a start with parallel spins.", "The band gap is direct, at Γ."]}, "run_times": {"relaxation_and_ground_state": ["The learned potential PET-MAD, first guess at the structure, which DFT may not use (64 atoms): 43 s on 4 vCPUs (AMD EPYC).", "r²SCAN+rVV10 single point, 2 runs (64 atoms, 12 k-points, spin-polarised): 33 to 52 s each on 16 vCPUs (Intel Xeon).", "r²SCAN+rVV10 relaxation, 5 runs (64 atoms): from 21 s (12 k-points, 2 steps) to 1.8 min (12 k-points, 13 steps) on 16 vCPUs (Intel Xeon), summing to 3.9 min.", "r²SCAN+rVV10 single point with band energies, 2 runs (64 atoms, 12 k-points): 26 s (bands at 39 k-points) and 26 s (bands at 21 k-points) on 16 vCPUs (Intel Xeon).", "Together these used 1.7 vCPU-hours."]}}